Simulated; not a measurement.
{"what": "The passage of one Hf atom through monolayer 1H-WS₂ with O in place of one S of the upper face.", "series": ["Metals through monolayer 1H-WS₂ with O in place of one S of the upper face (the metal changes)", "Hf through openings in monolayer 1H-WS₂ (the opening changes)", "Hf through sheets with O in place of one chalcogen of the upper face (the sheet changes)"], "method": "Plane-wave PAW DFT in our DFT code, with a smooth cutoff about 540 eV, Gaussian smearing of 0.01 eV, a dipole correction and a search for lower electronic states at each minimum and top. Structures, and every value that names no other method, are from r²SCAN+rVV10 on Γ alone, at its own lattice constant. The values of HSE06+rVV10, rev-vdW-DF2, RPBE are single points at those structures, and not their own minima or saddles. HSE06's rVV10 has our DFT code's own fitted damping. RPBE has no dispersion. Each value under energies includes the change that r²SCAN+rVV10 gave on a Γ-centred 3×3 k-mesh. The periodic cell is neutral, with one guest, and the sheet free-standing, with no substrate, metal film or field. Energies are static, with no zero-point or thermal terms, and with collinear spin and no spin–orbit coupling.", "search": "The learned potential PET-MAD-S 1.6 proposed the structures: it dropped the atom on up to ten spots of each face (or of one, where they're alike) and put it at 16 random places in the sheet, all within 2.4 Å of the defect's middle, and relaxed 12 ways through, of which 3 had their minima relaxed in DFT. The minima and tops given here were then relaxed in r²SCAN+rVV10, with every atom free and the cell fixed, the tops by a climbing elastic band. The atom was also dropped into the widest channel in r²SCAN+rVV10 itself. The path is the lowest over all those hops, which may be joined through copies by symmetry. Hops that looked far lower than the highest weren't climbed. No path was tried on which the atom stays behind in place of one of the sheet's, so a lower route may exist.", "lab_check": "The barriers are unchecked, as we found no measured one for a metal's passage through a known opening. Against related measurements, mostly on supported sheets or bulk crystals, r²SCAN+rVV10 missed two of our marks. Taking a top under the free atom's energy plus 0.3 eV as passable, it gave 4 of 5 reported outcomes (3 of them inferred with DFT's help), but not the only one that was blocked, Au at bilayer silica. For K on graphene it gave a binding 46% (0.46 eV) stronger, and a height just over 7% lower, than those on graphite, against marks of 25% and 7%. It met our marks on 6 bond lengths in graphene's holes (1.2% off on average; 4 are EXAFS fits of N-doped carbon powders) and on adatoms' sites and magnetism (5 of 6 right, but not Co's site).", "known_errors": "The search can miss a lower path or minimum. A second one, with other random starts and twice the effort, moved 5 of 58 random cases' barriers by over 0.1 eV: one down by 0.4 eV (53%), and four up by 8 to 14%. Another learned potential led DFT to a barrier over 0.1 eV lower in 2 of 27 (by 4 to 5%), and to such a deeper minimum in 1 of 28 (by 7% of its binding). Cells about twice as large moved 10 barriers by 0.05 eV on average (1.5% of their mean, but 45% of the smallest), and their binding energies by up to 7%, though the cases that depend most on the k-mesh weren't among them. In 4 cases VASP, on the same structures, differed by up to 0.02 eV in the barrier (at most 8%) and up to 0.13 eV in the binding energy (29% of that one).", "definitions": "A minimum counts if the guest has pulled none of the sheet's atoms from its place and lies within 3.2 Å of the defect's axis, or else only where no other was found. A landing is the lowest such one that an atom dropped from that side relaxed into, which can lie within the sheet, or at which the proposed paths stopped at over 2.1 Å from the middle on that side, if the way from there has the same top. A barrier is the path's top over that landing, so it leaves out the energy to get away again afterwards. The binding energy is the free atom's and the empty sheet's, less that of the deepest minimum that counts, which needn't lie on the path. A height is over the sheet's middle plane, as that lies about the atom. The solid metal is hcp Hf.", "empty_sheet": {"cell": "W27S53O1", "unstrained_lattice_constant_A": 3.17, "faces_are_alike": false, "widest_straight_channel_radius_to_the_nuclei_A": 1.78, "cell_moment_muB": {"r²SCAN+rVV10": 0.0, "HSE06+rVV10": 0.0, "rev-vdW-DF2": 0.0, "RPBE": 0.0}, "highest_filled_and_lowest_empty_level_from_the_upper_vacuum_eV": {"r²SCAN+rVV10": [-5.95, -4.04], "HSE06+rVV10": [-6.23, -3.89]}, "about": "This is the lowest form that was found from starts near the plain cut. One whose atoms have hopped to other sites could be lower.", "largest_move_as_the_opening_relaxed_A": 0.17}, "free_atom_moment_muB": {"r²SCAN+rVV10": 2.0, "HSE06+rVV10": 2.0, "rev-vdW-DF2": 2.0, "RPBE": 2.0}, "energies": {"barrier_from_above_eV": {"r²SCAN+rVV10": 3.55, "HSE06+rVV10": 3.29, "rev-vdW-DF2": 3.83, "RPBE": 4.08}, "barrier_from_below_eV": {"r²SCAN+rVV10": 2.07, "HSE06+rVV10": 1.67, "rev-vdW-DF2": 2.32, "RPBE": 2.76}, "binding_energy_eV": {"r²SCAN+rVV10": 3.69, "HSE06+rVV10": 3.75, "rev-vdW-DF2": 3.66, "RPBE": 2.7}, "top_over_the_free_atom_eV": {"r²SCAN+rVV10": -0.14, "HSE06+rVV10": -0.46, "rev-vdW-DF2": 0.17, "RPBE": 1.38}, "deepest_minimum_over_the_solid_metal_eV": {"r²SCAN+rVV10": 2.99}, "top_over_the_solid_metal_eV": {"r²SCAN+rVV10": 6.54}, "deepest_minimum_over_an_adatom_on_the_perfect_sheet_eV": {"r²SCAN+rVV10": -1.52, "HSE06+rVV10": -1.76, "rev-vdW-DF2": -1.64, "RPBE": -1.37}, "top_over_an_adatom_on_the_perfect_sheet_eV": {"r²SCAN+rVV10": 2.03, "HSE06+rVV10": 1.53, "rev-vdW-DF2": 2.19, "RPBE": 2.71}}, "agreement": {"barrier_from_above": "The 4 functionals span 0.79 eV (22% of r²SCAN+rVV10's value), and agree on the sign.", "binding_energy": "The 4 functionals span 1.05 eV (28% of r²SCAN+rVV10's value), and agree on the sign.", "top_over_the_free_atom": "The 4 functionals span 1.84 eV (1314% of r²SCAN+rVV10's value), and differ in sign."}, "rates": {"about": "log₁₀ of the passages a second of an atom at the upper landing, by Arrhenius's law with an assumed, and not calculated, attempt frequency of 10¹³ per second. It leaves out getting away on the far side, and the atom's leaving by easier ways.", "at_100_C": {"r²SCAN+rVV10": -34.9, "HSE06+rVV10": -31.4, "rev-vdW-DF2": -38.7, "RPBE": -42.1, "spread_in_decades": 10.7}, "at_400_C": {"r²SCAN+rVV10": -13.6, "HSE06+rVV10": -11.6, "rev-vdW-DF2": -15.7, "RPBE": -17.5, "spread_in_decades": 5.9}}, "landing_from_above": {"height_A": 2.32, "nearest_neighbours_A": {"O": [1.9], "S": [2.52, 2.52], "W": [2.7, 3.42, 3.42]}, "guest_hirshfeld_moment_muB": 0.0, "guest_bader_charge_e": 1.54, "sheet_bonds_opened": ["O–W from 2.06 to 3.14 Å"], "largest_move_of_a_sheet_atom_A": 0.83, "cell_moment_muB": {"r²SCAN+rVV10": 0.0, "HSE06+rVV10": 0.0, "rev-vdW-DF2": 0.0, "RPBE": 0.0}, "highest_filled_and_lowest_empty_level_from_the_upper_vacuum_eV": {"r²SCAN+rVV10": [-4.3, -3.8], "HSE06+rVV10": [-4.38, -3.64]}}, "landing_from_below": {"height_A": -2.63, "nearest_neighbours_A": {"S": [2.28, 2.44, 2.44], "W": [2.74]}, "guest_hirshfeld_moment_muB": 0.78, "guest_bader_charge_e": 1.44, "sheet_bonds_opened": ["S–W from 2.41 to 3.47 Å"], "largest_move_of_a_sheet_atom_A": 0.93, "cell_moment_muB": {"r²SCAN+rVV10": 2.0, "HSE06+rVV10": 2.0, "rev-vdW-DF2": 2.0, "RPBE": 2.0}, "highest_filled_and_lowest_empty_level_from_the_upper_vacuum_eV": {"r²SCAN+rVV10": [-4.58, -4.17], "HSE06+rVV10": [-4.71, -4.0]}}, "top_of_the_path": {"height_A": 0.69, "nearest_neighbours_A": {"O": [1.96], "S": [2.5, 2.51, 2.87, 2.99], "W": [2.54, 2.71, 3.04, 3.05]}, "guest_hirshfeld_moment_muB": 0.0, "guest_bader_charge_e": 1.81, "sheet_bonds_opened": ["O–W from 2.06 to 4.40 Å", "S–W from 2.41 to 3.79 Å"], "sheet_bonds_made": ["S–W from 4.07 to 2.48 Å", "S–W from 4.02 to 2.52 Å"], "largest_move_of_a_sheet_atom_A": 1.69, "cell_moment_muB": {"r²SCAN+rVV10": 0.0, "HSE06+rVV10": 0.0, "rev-vdW-DF2": 0.0, "RPBE": 0.0}, "highest_filled_and_lowest_empty_level_from_the_upper_vacuum_eV": {"r²SCAN+rVV10": [-4.99, -4.34], "HSE06+rVV10": [-5.31, -4.24]}, "energy_of_bending_the_sheet_alone_eV": 8.58}, "lower_minimum_with_an_atom_of_the_sheet_out_of_its_place": {"under_the_deepest_that_counts_eV": 1.25, "height_A": 1.95, "from_the_axis_A": 0.8, "nearest_neighbours_A": {"O": [1.81], "S": [2.62, 2.62], "W": [2.74, 2.74, 3.17]}, "sheet_bonds_opened": ["O–W from 2.06 to 3.55 Å", "O–W from 2.06 to 3.55 Å"]}, "path": {"about": "From above to below, in r²SCAN+rVV10, without the finer mesh. Energies count from the landing from above, and the images' include the smearing's entropy.", "steps": [{"minimum_eV": 0.0, "height_A": 2.32, "nearest_neighbours_A": {"O": [1.9], "S": [2.52, 2.52], "W": [2.7, 3.42, 3.42]}}, {"hop": "climbed", "top_eV": 3.46, "images_height_A": [2.32, 1.56, 0.69, 0.1, -0.4, -1.16, -1.72, -2.58, -3.22], "images_eV": [0.0, 1.44, 3.46, 3.25, 3.25, 3.33, 3.24, 1.5, 1.54], "images_cell_moment_muB": [0.0, 0.0, 0.0, 0.0, 0.0, 0.0, 0.0, 2.0, 4.0], "its_dips_relaxed": [{"minimum_eV": 3.06, "height_A": -0.09, "nearest_neighbours_A": {"O": [2.0], "S": [2.38, 2.72, 2.73, 2.86, 2.87], "W": [2.46, 2.79, 2.79, 3.26, 3.27]}}]}, {"minimum_eV": 1.54, "height_A": -3.22, "nearest_neighbours_A": {"S": [2.43, 2.47, 2.5], "W": [3.22]}}, {"hop": "not climbed, as it looked far lower than the highest"}, {"minimum_eV": 1.46, "height_A": -2.63, "nearest_neighbours_A": {"S": [2.28, 2.44, 2.44], "W": [2.74]}}], "crosses_this_far_from_the_axis_A": 1.2, "higher_paths_tops_eV": [3.77, 3.77]}, "structures": {"about": "Cartesian positions in Å, from r²SCAN+rVV10, of the guest and of 24 of the sheet's atoms about its way.", "cell": [[14.265, 8.236, 0.0], [-14.265, 8.236, 0.0], [0.0, 0.0, 17.0]], "empty": ["W 3.15 -1.82 -0.02", "W 1.52 0.88 -0.08", "S 3.10 0.01 1.53", "S 3.17 0.01 -1.59", "W 4.74 0.92 0.00", "W -1.52 0.88 -0.08", "O 0.00 0.00 1.01", "S 0.00 0.00 -1.73", "S -1.55 2.68 1.53", "S -1.60 2.74 -1.59", "W 0.00 3.64 -0.02", "S 1.55 2.68 1.53", "S 1.60 2.74 -1.59", "W -1.58 -4.56 0.00", "S 0.00 -5.48 1.57", "W -3.15 -1.82 -0.02", "S -1.54 -2.68 1.53", "S -1.57 -2.75 -1.59", "W 1.58 -4.56 0.00", "W 0.00 -1.76 -0.08", "S 1.54 -2.68 1.53", "S 1.57 -2.75 -1.59", "S -3.10 0.01 1.53", "S -3.17 0.01 -1.59"], "landing_from_above": ["Hf 0.00 -1.02 2.39", "W 3.16 -1.84 0.02", "W 1.55 0.96 0.08", "S 3.10 -0.02 1.63", "S 3.12 0.02 -1.50", "W 4.73 0.91 0.04", "W -1.55 0.96 0.08", "O 0.00 0.66 1.52", "S 0.00 -0.05 -1.46", "S -1.60 2.83 1.58", "S -1.59 2.72 -1.54", "W 0.00 3.68 0.00", "S 1.60 2.83 1.58", "S 1.59 2.72 -1.54", "W -1.56 -4.62 -0.08", "S 0.00 -5.53 1.51", "W -3.16 -1.84 0.02", "S -1.60 -2.79 1.58", "S -1.66 -2.78 -1.64", "W 1.56 -4.62 -0.08", "W 0.00 -2.03 -0.11", "S 1.60 -2.79 1.58", "S 1.66 -2.78 -1.64", "S -3.10 -0.02 1.63", "S -3.12 0.02 -1.50"], "landing_from_below": ["Hf 0.00 -1.50 -2.79", "W 3.18 -1.82 -0.06", "W 1.54 0.91 -0.22", "S 3.04 0.02 1.45", "S 3.20 0.01 -1.67", "W 4.74 0.91 -0.03", "W -1.54 0.91 -0.22", "O 0.00 -0.05 0.71", "S 0.00 0.73 -2.31", "S -1.55 2.63 1.47", "S -1.66 2.85 -1.62", "W 0.00 3.66 -0.05", "S 1.55 2.63 1.47", "S 1.66 2.85 -1.62", "W -1.58 -4.60 0.06", "S 0.00 -5.49 1.64", "W -3.18 -1.82 -0.07", "S -1.60 -2.68 1.54", "S -1.66 -2.86 -1.64", "W 1.58 -4.60 0.06", "W 0.00 -1.94 -0.09", "S 1.60 -2.69 1.54", "S 1.66 -2.86 -1.63", "S -3.04 0.02 1.45", "S -3.20 0.01 -1.67"], "top_of_the_path": ["Hf 0.42 -1.09 0.78", "W 3.29 -1.83 0.05", "W 1.60 1.23 0.02", "S 3.05 0.05 1.63", "S 3.14 0.06 -1.49", "W 4.70 0.94 0.06", "W -1.56 1.09 0.05", "O -0.04 0.72 1.35", "S 0.06 0.10 -1.40", "S -1.58 2.93 1.56", "S -1.59 2.82 -1.59", "W 0.01 3.79 -0.05", "S 1.58 2.98 1.59", "S 1.61 2.91 -1.63", "W -2.07 -4.80 -0.02", "S -0.03 -5.42 1.44", "W -3.19 -1.82 0.05", "S -1.68 -2.84 1.63", "S -1.78 -2.90 -1.58", "W 1.99 -4.79 -0.07", "W -0.07 -3.44 -0.05", "S 1.81 -2.99 1.63", "S 1.68 -2.71 -1.49", "S -3.10 0.04 1.60", "S -3.08 0.01 -1.51"]}, "run_times": ["relaxation with r²SCAN+rVV10 in our DFT code (3 atoms): 5 s on 8 vCPUs (AMD EPYC).", "starting structures, relaxed by the learned potential PET-MAD-S 1.6 (81 atoms): 51 s on 4 vCPUs (AMD EPYC).", "r²SCAN+rVV10 relaxations in our DFT code, with searches for lower electronic states, 23 runs (81 to 82 atoms): 87 to 2,137 s each on 16 vCPUs (AMD EPYC, Intel Xeon).", "a search for resting places and paths, by the learned potential PET-MAD-S 1.6 (82 atoms): 1,801 s on 8 vCPUs (Intel Xeon).", "r²SCAN+rVV10 climbing elastic band in our DFT code, with a search for lower electronic states at its top, 5 runs (82 atoms): 587 to 3,993 s each on 16 vCPUs (AMD EPYC, Intel Xeon).", "single points in our DFT code, with searches for lower electronic states, by r²SCAN+rVV10, rev-vdW-DF2, RPBE, 5 runs (1 to 82 atoms): 83 to 1,917 s each on 16 vCPUs (AMD EPYC, Intel Xeon).", "HSE06+rVV10 single point in our DFT code, started from r²SCAN+rVV10's, with searches for lower electronic states, 3 runs (82 atoms): 48 to 83 s each on one H100.", "single points in our DFT code, with searches for lower electronic states, by r²SCAN+rVV10 (81 atoms): 166 s on 16 vCPUs (AMD EPYC).", "HSE06+rVV10 single point in our DFT code, started from r²SCAN+rVV10's, with searches for lower electronic states, 2 runs (1 to 81 atoms): 14 to 33 s each on one H200.", "r²SCAN+rVV10 relaxation of the solid metal in our DFT code (2 atoms): 25 s on 8 vCPUs (AMD EPYC)."]}